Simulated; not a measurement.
{"formula": "InAlS3", "space_group": "Cmc2_1", "property": "refractive index and optical absorption", "method": {"name": "r²SCAN+rVV10 by independent particles, moved to HSE06's gap, without excitons, local fields, phonons or spin–orbit coupling", "program": "dft", "known_error": "In our tests on 54 crystals with direct gaps over 1.2 eV, it missed the refractive index measured below the gap by 3% on average, while Abbe numbers were about a quarter too high, and absorption near the edge was often only half the measured."}, "notes": ["Local fields would lower the index and the absorption most for light polarised perpendicular to its layers. In our tests on four layered semiconductors, that index less the one within the layers was 0.2 to 0.6 too high, so a large birefringence may be half the real one, and a small one many times too small or of the wrong sign.", "The onsets share the error of HSE06's gap. In our tests on 150 semiconductors to which it gave 1 to 4 eV, HSE06 missed the measured gap by 0.3 eV on average, and was up to about 1 eV too narrow in ionic ones.", "The remaining notes are on the crystal's structure and ground state.", "The gap in r²SCAN+rVV10 is typically 20 to 30% too narrow, by our tests."], "structure": {"cell": {"a": 3.763, "b": 19.274, "c": 6.139}, "sites": [["In", "4a", 0, 0.1665, 0], ["Al", "4a", 0, 0.3857, 0.0603], ["S", "4a", 0, 0.065, 0.7016], ["S", "4a", 0, 0.2808, 0.2391], ["S", "4a", 0, 0.3949, 0.6996]], "relaxed_in": "r²SCAN+rVV10", "starting_structure": "a calculated one from the Alexandria database"}, "values": {"refractive_index_at_long_wavelengths": 2.37, "electronic_permittivity": 5.61, "refractive_index_at_589_nm": 2.49, "refractive_index_at_589_nm_by_polarisation": {"along a": 2.5, "along b": 2.45, "along c": 2.53}, "birefringence_at_long_wavelengths": 0.076, "birefringence_at_589_nm": 0.08, "abbe_number": 14, "onset_of_direct_absorption_at_1_per_μm_eV": 3.22, "onset_above_band_gap_eV": 0.21, "onset_of_direct_absorption_at_10_per_μm_eV": 3.73, "direct_absorption_at_589_nm_per_μm": 0, "efficiency_of_an_ideal_solar_cell_0.5_μm_thick_by_direct_absorption_percent": 2.6}, "ground_state": {"method": "r²SCAN+rVV10", "program": "dft", "energy_above_hull_meV_per_atom": 3, "magnetic_order": "none"}, "notes_on_the_results": {"notes": ["Every transition is moved up by 0.53 eV, which makes the least direct gap 3.11 eV, as in HSE06. The band gap in HSE06 is 3.01 eV, and without phonons nothing is absorbed between the two.", "The transition across r²SCAN+rVV10's least direct gap, at Γ, is weak: its Kane energy 2|p|²/m is 0.06 eV, as a mean over polarisations (0.00 along a, 0.00 along b and 0.19 along c). The first transition at that point whose mean Kane energy is 1 eV or more lies 0.09 eV higher.", "Some polarisation reaches 1 per μm at 3.18 eV, and at 3.37 eV all of them do, a spread of 0.18 eV. By axis, it is first reached at 3.27 eV along a, 3.18 eV along b and 3.37 eV along c.", "Up to 10 eV, the mean ε₂, smoothed, has peaks of 4.6 at 4.5 eV and 10 at 7.1 eV.", "Sunlight (AM1.5G) offers 1.8 mA/cm² above the band gap of 3.01 eV, of which a film 500 nm thick on a mirror, with no reflection at its front, absorbs 1.0 by direct transitions. With only the radiative loss of a perfect absorber with that gap, a film's efficiency would be 2.6%."]}, "run_times": {"this_property": ["HSE06 single point with band energies (10 atoms, 48 k-points, bands at 5 k-points): 27 s on 16 vCPUs (AMD EPYC).", "r²SCAN+rVV10 single point with independent-particle optics, 2 runs (10 atoms, 135 k-points): 25 s (1 k-point for the optics, 20 empty bands) and 2.7 min (43 empty bands) on 4 vCPUs (AMD EPYC).", "Together these used 20 vCPU-minutes."]}}